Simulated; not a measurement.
{"formula": "KZn4(BO3)3", "space_group": "P2/c", "property": "relaxed structure and ground state", "method": {"name": "rVV10", "program": "VASP 6.6.1", "in_general": "The crystal is relaxed with density functional theory in VASP, a plane-wave PAW code, using rVV10, a nonlocal van der Waals functional, with spin. DFT starts from a learned potential's guess (PET-MAD or PET-OMat) where that lies near the starting structure, and from the starting structure too where the guess goes far. A few collinear magnetic orders are tried wherever a moment survives, and the relaxation keeps the starting symmetry unless such an order lowers it. All this is at 0 K, for perfectly ordered crystals, without zero-point energy, spin–orbit coupling or a Hubbard U. VASP gives the energies, forces and stresses, and our own optimiser moves the atoms and the cell, with the stress corrected for the finite cutoff."}, "values": {"volume_Å3_per_atom": 12.9, "density_g_per_cm3": 3.61, "formation_energy_eV_per_atom": -2.065, "band_gap_eV": 2.52, "least_direct_gap_eV": 2.58, "magnetic_order": "none"}, "structure": {"cell": {"a": 6.952, "b": 5.049, "c": 12.511, "beta": 92.48}, "sites": [["K", "2e", 0, 0.2152, 0.25], ["Zn", "4g", 0.2054, 0.3354, 0.5607], ["Zn", "4g", 0.4892, 0.1572, 0.1219], ["B", "2f", 0.5, 0.6617, 0.25], ["B", "4g", 0.1865, 0.155, 0.9465], ["O", "2f", 0.5, 0.3865, 0.25], ["O", "4g", 0.0424, 0.2571, 0.883], ["O", "4g", 0.2511, 0.1081, 0.4311], ["O", "4g", 0.275, 0.2969, 0.0313], ["O", "4g", 0.4062, 0.2015, 0.6675]], "relaxed_in": "rVV10", "starting_structure": "a measured one from the Crystallography Open Database", "before_relaxation": {"space_group": "P2/c", "cell": {"a": 6.882, "b": 4.994, "c": 12.575, "beta": 92.95}, "sites": [["K", "2e", 0, 0.2044, 0.25], ["Zn", "4g", 0.2083, 0.3351, 0.5602], ["Zn", "4g", 0.4894, 0.1532, 0.1239], ["B", "2f", 0.5, 0.6592, 0.25], ["B", "4g", 0.1901, 0.1554, 0.9513], ["O", "2f", 0.5, 0.3815, 0.25], ["O", "4g", 0.0417, 0.2567, 0.8897], ["O", "4g", 0.2575, 0.1056, 0.4347], ["O", "4g", 0.2755, 0.2961, 0.035], ["O", "4g", 0.4067, 0.204, 0.668]]}}, "measured": ["Measured at an unlisted temperature: a = 6.882 Å, b = 4.994 Å, c = 12.575 Å and β = 92.95° (Chen et al., Solid State Sciences, 2004; COD 1510922). The relaxed volume is 1.6% larger. In the measured cell, the relaxed fractional coordinates put every atom within 0.09 Å of its measured place."], "notes_on_the_results": {"notes": ["Relaxed KZn₄(BO₃)₃: space group P2/c, 34 atoms in the primitive cell, 12.90 Å³ per atom, 3.61 g/cm³", "Neighbours: K has 10 O at 2.85 to 3.58 Å [2 more O at 3.70 Å]. Zn1 and Zn2 have 4 O at 1.93 to 2.02 Å [ZnO₄ tetrahedron, angles 102 to 122°]. B1 and B2 have 3 O at 1.35 to 1.42 Å. O1 has 1 B at 1.39 Å, 2 Zn at 1.98 Å and 2 K at 3.58 Å. O2 has 1 B at 1.35 Å, 1 Zn at 1.93 Å (B–O–Zn 121°) and 2 K at 2.92 and 3.15 Å. O3 has 1 B at 1.42 Å, 2 Zn at 1.97 and 2.02 Å and 1 K at 2.85 Å. O4 has 1 B at 1.40 Å, 2 Zn at 1.96 Å and 1 K at 3.43 Å. O5 has 1 B at 1.38 Å and 2 Zn at 1.99 and 2.01 Å. The shortest Zn–Zn distance is 3.20 Å, K–B 3.31 Å and K–Zn 3.62 Å.", "Formation energy: −2.065 eV per atom, from bcc K (space group Im-3m), hcp Zn (space group P6_3/mmc), α-rhombohedral B (space group R-3m) and O₂ molecules.", "Magnetism: no moments survive from a start with parallel spins.", "Band gap (rVV10): 2.52 eV, indirect, from the zone-boundary point k = (0.5, 0.5, 0) to Γ. The least direct gap is 2.58 eV, at Γ. Here k is in the reciprocal axes of the conventional cell."]}, "run_times": {"this_calculation": ["The learned potential PET-MAD, first guess at the structure, which DFT may not use (34 atoms): 19 s on 4 vCPUs (Intel Xeon).", "VASP, rVV10 single point, 2 runs (34 atoms): 1.8 min (12 k-points, spin-polarised, light settings) and 4.3 min (48 k-points) on 32 vCPUs (AMD EPYC).", "The learned potential PET-OMat, finite-difference Hessian to precondition DFT's relaxation (34 atoms): 13 s on 4 vCPUs (Intel Xeon).", "VASP, rVV10 relaxation (34 atoms, 12 k-points, 4 steps): 5.9 min on 32 vCPUs (AMD EPYC).", "VASP, rVV10 single point with band energies (34 atoms, 24 k-points, bands at 98 k-points): 12 min on 32 vCPUs (AMD EPYC).", "Together these used 13 vCPU-hours."]}}